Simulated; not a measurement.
{"formula": "In4SeS3", "space_group": "Pmn2_1", "property": "band gap under pressure", "method": {"name": "r²SCAN+rVV10, from cells of slightly less and more volume with the shape and atoms relaxed, at 0 K", "program": "dft", "known_error": "In our tests of r²SCAN on nine mostly stiff crystals without moments, the gap's dE/d ln V was on average 1.0 eV from the measured one and its dE/dP 7 meV per GPa, though a soft crystal's error per GPa can be many times that."}, "notes": ["Its molecules, chains or layers are only weakly bound to one another, so the modulus, and any slope per GPa, is rough."], "caution": "Some of these results are doubtful; see the notes after them.", "structure": {"cell": {"a": 7.869, "b": 9.598, "c": 6.394}, "sites": [["In", "2a", 0, 0.1213, 0], ["In", "2a", 0, 0.8678, 0.4901], ["In", "4b", 0.2256, 0.3443, 0.4647], ["Se", "2a", 0, 0.8606, 0.8985], ["S", "2a", 0, 0.1163, 0.3907], ["S", "4b", 0.2443, 0.2649, 0.8924]], "relaxed_in": "r²SCAN+rVV10", "starting_structure": "a calculated one from the Alexandria database"}, "values": {"gap_slope_with_pressure_meV_per_GPa": -430, "gap_slope_with_log_volume_eV": 6.26, "least_direct_gap_slope_with_log_volume_eV": 3.48, "hydrostatic_bulk_modulus_GPa": 14.6}, "ground_state": {"method": "r²SCAN+rVV10", "program": "dft", "energy_above_hull_meV_per_atom": 143, "band_gap_eV": 1.06, "magnetic_order": "none"}, "notes_on_the_results": {"notes": ["With 2% less and more volume (steps of 0.02 in ln V), and the shape and atoms relaxed, the pressure changes by +0.32 and −0.26 GPa, which is a bulk modulus of 14.6 GPa. Each 1% of volume changes a by 0.17%, b by 0.51% and c by 0.32%.", "The r²SCAN+rVV10 gap changes by −126 meV when squeezed and by +124 meV when stretched, so dE/d ln V is 6.26 eV and dE/dP is −430.0 meV per GPa.", "The least direct gap changes by −68 meV when squeezed and by +71 meV when stretched, so its dE/d ln V is 3.48 eV and its dE/dP is −239.1 meV per GPa.", "In this method a strain lowers the structure's energy, so it is mechanically unstable, and these results are for it with its symmetry kept.", "The remaining notes are on the crystal's structure and ground state.", "At its size, the gap in r²SCAN+rVV10 is typically 20 to 40% too narrow, by our tests, and can be under half the real one."]}, "run_times": {"this_property": ["r²SCAN+rVV10 relaxation in a fixed cell, 8 runs (16 atoms, 80 k-points): from 16 s (1 step) to 58 s (7 steps) on 16 vCPUs (AMD EPYC), summing to 5.1 min.", "r²SCAN+rVV10 single point with band energies, 3 runs (16 atoms, bands at 52 k-points): from 17 s (24 k-points) to 22 s (54 k-points) on 16 vCPUs (AMD EPYC), summing to 59 s.", "Together these used 98 vCPU-minutes."]}}